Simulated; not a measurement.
{"material": "amorphous SiO₂/largely crystalline HfO₂ with an oxide layer of 50% Ba and 50% Ca", "family": "dipole layers between amorphous silica and largely crystalline hafnia", "design": {"dopant": "Ca", "codopant": "Ba", "share": 50}, "added_cations_1e14_per_cm2": {"Ba": 3.63, "Ca": 3.63}, "method": "Learned potentials made this structure. NEP89 quenched the two films, and PET-MAD relaxed them, and then, with every mass set to 25 u, melted the middle of the stack at 5000 K, held it at 3200 K for 4.5 ps, cooled it to 1400 K in 9 ps and then to 100 K, and relaxed it. r²SCAN at 500 eV (PAW, Γ point, dipole correction) then relaxed it for up to 12 steps, towards 0.12 eV/Å. Atoms tagged 0 stayed where the potentials put them, and those tagged 2 moved as one body. The undoped stacks' and crystalline oxides' values were calculated beforehand in the DFT code, with the same PAW files. A threshold shift is the vacuum step of a blank, which is the same stack with a layer of HfO₂, less this stack's.", "check_against_measurements": "This method missed its check: for six elements, differences between mean shifts were 0.32 V off, where 0.25 was allowed and predicting no change gives 0.44. That supports a large change's direction, and not its size. The other quantities are unchecked. No measured shift was compared for Ba. No measured shift was compared for Ca.", "limits": "There is no silicon channel, gate metal or fixed charge, and the layer was put at the interface by hand. The potentials have no explicit long-range electrostatics. PET-MAD's energies favour large dipoles more than r²SCAN's do, so it probably exaggerates differences between layers. The slab's free faces can set its gap. The melt's height is fixed by an assumed volume for each oxide, which the added thickness mostly repeats.", "note": "This is one small glass. Its step scatters from glass to glass by 0.6 to 1.2 V, depending on the layer, so only the mean of many is a prediction. A state's shares are as the DFT code divides it among the atoms, and another division would give other shares.", "zero_of_the_shifts": "The blank only adds HfO₂ to HfO₂, which should shift nothing, yet its vacuum step lies 0.26 ± 0.05 V from that of the stack with no layer, for an unknown cause. So the zero of these shifts is unsure by about that much, and those from the blank were mostly more negative than the measured ones.", "threshold_shift_of_all_cells_V": {"mean": -1.093, "standard_error": 0.077, "cells": 128, "mean_from_the_stack_with_no_layer": -0.828}, "r2SCAN": {"vacuum_step_hafnia_less_silica_eV": 0.838, "slab_gap_eV": 3.16, "highest_filled_state_shares": {"O": 0.93, "Si": 0.0, "Hf": 0.02, "Ba": 0.02, "Ca": 0.03}, "lowest_empty_state_shares": {"O": 0.64, "Si": 0.3, "Hf": 0.0, "Ba": 0.02, "Ca": 0.03}, "threshold_shift_V": -2.227, "largest_force_left_eV_per_angstrom": 0.117, "dopants": {"Ba": {"effective_coordination_number": 5.63, "oxygen_bond_angstrom": 2.715, "share_of_its_oxygens_on_Si": 0.43, "share_of_its_oxygens_on_Hf": 0.62}, "Ca": {"effective_coordination_number": 4.64, "oxygen_bond_angstrom": 2.32, "share_of_its_oxygens_on_Si": 0.5, "share_of_its_oxygens_on_Hf": 0.5}}, "Si_O_Si_bridges": 44, "oxygens_on_one_Si": 8, "O_O_bonds": 0}, "structure_from_the_learned_potentials": {"cell_angstrom": [10.5, 10.5, 29.0], "elements": "O O O Si O O Si Si O O O O O O Si O O Si Si O O O Si O O Si Si Si Si O O O Si Si O O O O O O O O O Si O Si O O O O O O Si Si Si O Si O Si O Si O O Si O Si Si O O O O O O O Hf O O O Hf O O O Hf O O O O Hf Hf Hf O Hf Hf Hf O Hf Hf O Hf O Hf Hf O O O Hf Hf O O O O O Hf O O O Hf O O O Hf Hf O Hf O Hf Hf O O O O O O O O O Hf O O O O O O O O O O Ba Ca O Ca Ba Ca O O Ca Ba O Ba O", "tags": "0010101110110011100001100000111101010111100011001100110001111111000011002121222112111212221121211121112122122111121222122221211111122211222212121111111111111111", "positions_angstrom": [[1.993, 1.491, 8.757], [4.124, 2.274, 7.36], [1.778, 9.683, 11.921], [9.264, 4.665, 5.836], [8.639, 8.559, 9.587], [5.684, 2.677, 5.329], [4.978, 9.531, 9.292], [4.244, 3.541, 11.169], [8.35, 0.509, 10.285], [8.797, 4.752, 7.39], [1.234, 5.224, 15.557], [0.97, 5.945, 9.833], [2.145, 7.383, 7.82], [10.11, 0.345, 8.512], [6.49, 5.098, 10.572], [9.742, 9.849, 12.061], [1.296, 5.022, 12.394], [0.971, 0.713, 7.749], [4.201, 2.12, 5.754], [4.209, 0.537, 5.392], [8.827, 8.846, 5.845], [3.379, 3.331, 9.775], [8.773, 10.11, 9.018], [0.707, 1.694, 6.467], [6.186, 9.282, 5.825], [2.077, 8.446, 6.587], [9.853, 7.606, 6.155], [4.667, 9.713, 6.213], [5.607, 0.844, 11.591], [3.733, 8.047, 12.667], [7.252, 4.079, 11.561], [6.628, 4.657, 9.011], [0.854, 7.152, 8.785], [8.804, 3.733, 11.207], [7.365, 2.613, 7.459], [4.928, 5.039, 11.013], [4.688, 10.034, 7.801], [3.649, 9.169, 10.154], [0.262, 7.386, 12.048], [0.731, 8.518, 9.816], [4.284, 0.131, 12.291], [10.065, 7.369, 7.781], [2.804, 2.816, 5.181], [7.881, 3.848, 8.377], [5.73, 0.193, 10.117], [8.151, 10.26, 11.704], [1.689, 9.894, 7.192], [1.978, 3.761, 7.458], [9.453, 5.229, 11.266], [7.165, 6.526, 10.751], [3.549, 8.567, 5.912], [7.71, 10.076, 7.849], [3.407, 9.284, 11.771], [0.408, 5.871, 11.409], [2.926, 2.761, 8.327], [8.186, 3.61, 5.162], [1.425, 3.113, 6.073], [5.988, 8.264, 9.313], [2.421, 6.282, 16.033], [7.282, 8.88, 11.673], [7.258, 8.032, 10.289], [9.523, 2.772, 12.229], [7.022, 0.702, 12.461], [0.456, 8.84, 11.398], [9.304, 6.249, 5.419], [7.235, 2.443, 5.837], [7.643, 9.903, 6.238], [7.726, 0.898, 5.546], [8.802, 3.305, 9.61], [3.45, 3.539, 12.523], [0.268, 4.088, 5.502], [0.856, 7.983, 5.604], [8.29, 4.834, 23.785], [9.521, 8.333, 20.295], [1.745, 3.081, 23.409], [1.438, 3.029, 17.629], [8.287, 1.334, 23.781], [0.274, 10.082, 22.024], [9.66, 8.331, 22.31], [4.128, 1.318, 20.136], [7.386, 7.976, 18.964], [0.272, 3.083, 22.022], [5.502, 8.501, 18.445], [4.664, 6.597, 18.408], [9.524, 4.817, 20.278], [2.997, 10.089, 21.826], [4.191, 8.403, 20.211], [1.746, 10.082, 23.411], [1.746, 6.58, 23.405], [6.997, 6.581, 23.413], [4.081, 3.149, 18.154], [2.628, 3.101, 19.597], [4.412, 8.334, 22.307], [2.781, 10.036, 19.707], [3.04, 8.334, 23.777], [8.368, 9.921, 19.668], [8.698, 6.58, 19.674], [9.743, 9.993, 18.274], [6.993, 3.081, 23.41], [1.284, 10.486, 16.811], [8.265, 3.278, 19.747], [0.262, 4.758, 17.394], [0.597, 1.333, 23.837], [3.69, 5.877, 15.154], [3.04, 4.831, 23.776], [9.66, 1.332, 22.31], [0.096, 1.397, 17.851], [5.849, 8.335, 23.838], [5.522, 3.081, 22.019], [4.029, 10.041, 18.111], [9.105, 1.348, 20.075], [9.49, 1.517, 16.205], [5.214, 1.324, 18.256], [2.999, 6.583, 21.821], [7.206, 5.147, 19.376], [5.524, 6.583, 22.023], [4.407, 1.331, 22.31], [0.599, 4.834, 23.835], [9.908, 6.599, 18.014], [8.248, 10.082, 21.826], [6.995, 10.082, 23.409], [9.658, 4.832, 22.31], [8.29, 8.332, 23.783], [5.511, 4.712, 18.366], [0.599, 8.329, 23.836], [2.905, 6.462, 19.564], [0.529, 8.64, 17.243], [5.348, 2.376, 11.251], [9.826, 8.623, 15.744], [1.584, 1.21, 19.513], [9.467, 3.24, 18.199], [8.247, 6.582, 21.827], [0.274, 6.581, 22.016], [5.848, 4.832, 23.834], [5.809, 8.425, 16.544], [1.653, 4.83, 19.736], [4.411, 4.832, 22.305], [5.846, 1.331, 23.836], [2.993, 3.077, 21.822], [3.039, 1.333, 23.785], [6.559, 10.39, 18.918], [8.244, 3.085, 21.825], [1.816, 8.326, 19.099], [5.526, 10.083, 22.017], [4.176, 4.781, 20.181], [5.218, 1.37, 16.309], [6.253, 4.713, 16.598], [3.322, 3.066, 15.523], [7.76, 2.986, 16.425], [1.297, 1.97, 14.167], [0.024, 3.841, 14.175], [1.421, 1.993, 11.756], [0.035, 0.202, 14.849], [9.319, 4.583, 15.968], [2.065, 7.868, 16.0], [3.364, 5.86, 12.977], [7.869, 6.903, 16.03], [6.681, 2.728, 18.617], [4.033, 9.575, 15.365], [2.268, 5.886, 17.623]]}, "structure_after_r2SCAN": {"cell_angstrom": [10.5, 10.5, 29.0], "elements": "O O O Si O O Si Si O O O O O O Si O O Si Si O O O Si O O Si Si Si Si O O O Si Si O O O O O O O O O Si O Si O O O O O O Si Si Si O Si O Si O Si O O Si O Si Si O O O O O O O Hf O O O Hf O O O Hf O O O O Hf Hf Hf O Hf Hf Hf O Hf Hf O Hf O Hf Hf O O O Hf Hf O O O O O Hf O O O Hf O O O Hf Hf O Hf O Hf Hf O O O O O O O O O Hf O O O O O O O O O O Ba Ca O Ca Ba Ca O O Ca Ba O Ba O", "tags": "0010101110110011100001100000111101010111100011001100110001111111000011002121222112111212221121211121112122122111121222122221211111122211222212121111111111111111", "positions_angstrom": [[1.993, 1.491, 8.757], [4.124, 2.274, 7.36], [1.781, 9.624, 11.89], [9.264, 4.665, 5.836], [8.623, 8.53, 9.555], [5.684, 2.677, 5.329], [4.986, 9.485, 9.28], [4.261, 3.485, 11.163], [8.39, 0.466, 10.302], [8.797, 4.752, 7.39], [0.755, 4.814, 15.495], [0.917, 5.904, 9.761], [2.145, 7.383, 7.82], [10.11, 0.345, 8.512], [6.485, 5.062, 10.57], [9.717, 9.722, 12.075], [1.45, 4.885, 12.168], [0.971, 0.713, 7.749], [4.201, 2.12, 5.754], [4.209, 0.537, 5.392], [8.827, 8.846, 5.845], [3.394, 3.331, 9.76], [8.781, 10.087, 9.018], [0.707, 1.694, 6.467], [6.186, 9.282, 5.825], [2.077, 8.446, 6.587], [9.853, 7.606, 6.155], [4.667, 9.713, 6.213], [5.606, 0.805, 11.557], [3.727, 8.001, 12.631], [7.254, 4.063, 11.567], [6.617, 4.639, 9.001], [0.854, 7.152, 8.785], [8.805, 3.694, 11.223], [7.365, 2.613, 7.459], [4.928, 4.997, 11.011], [4.688, 10.034, 7.801], [3.653, 9.125, 10.124], [0.337, 7.294, 12.025], [0.712, 8.498, 9.806], [4.268, 0.11, 12.224], [10.065, 7.369, 7.781], [2.804, 2.816, 5.181], [7.881, 3.848, 8.377], [5.766, 0.126, 10.096], [8.144, 10.202, 11.705], [1.689, 9.894, 7.192], [1.978, 3.761, 7.458], [9.475, 5.174, 11.306], [7.171, 6.487, 10.732], [3.549, 8.567, 5.912], [7.71, 10.076, 7.849], [3.407, 9.248, 11.744], [0.453, 5.778, 11.367], [2.926, 2.761, 8.327], [8.186, 3.61, 5.162], [1.425, 3.113, 6.073], [5.984, 8.207, 9.266], [1.857, 5.976, 15.888], [7.265, 8.83, 11.642], [7.25, 7.989, 10.256], [9.46, 2.66, 12.211], [7.012, 0.653, 12.433], [0.47, 8.767, 11.403], [9.304, 6.249, 5.419], [7.235, 2.443, 5.837], [7.643, 9.903, 6.238], [7.726, 0.898, 5.546], [8.796, 3.308, 9.607], [3.535, 3.419, 12.551], [0.268, 4.088, 5.502], [0.856, 7.983, 5.604], [7.734, 4.473, 23.67], [8.998, 8.004, 20.166], [1.189, 2.72, 23.294], [1.039, 2.699, 17.419], [7.731, 0.973, 23.665], [-0.282, 9.721, 21.908], [9.104, 7.97, 22.195], [3.604, 0.961, 20.029], [6.916, 7.588, 18.743], [-0.284, 2.722, 21.906], [5.02, 8.14, 18.322], [4.199, 6.22, 18.336], [9.039, 4.468, 20.133], [2.441, 9.728, 21.71], [3.649, 8.029, 20.078], [1.19, 9.721, 23.296], [1.19, 6.219, 23.29], [6.441, 6.22, 23.298], [3.62, 2.769, 18.066], [2.15, 2.746, 19.486], [3.856, 7.973, 22.192], [2.276, 9.68, 19.596], [2.484, 7.973, 23.662], [7.892, 9.607, 19.552], [8.197, 6.242, 19.564], [9.244, 9.76, 18.108], [6.437, 2.72, 23.294], [0.86, 10.063, 16.659], [7.828, 2.891, 19.645], [-0.154, 4.424, 17.414], [0.041, 0.972, 23.722], [3.196, 5.66, 15.08], [2.484, 4.47, 23.66], [9.104, 0.971, 22.194], [-0.226, 1.048, 17.593], [5.293, 7.974, 23.722], [4.966, 2.72, 21.904], [3.545, 9.7, 18.01], [8.564, 0.976, 20.065], [9.257, 1.329, 15.828], [4.75, 0.959, 18.185], [2.443, 6.222, 21.706], [6.759, 4.776, 19.206], [4.969, 6.222, 21.908], [3.851, 0.97, 22.194], [0.043, 4.474, 23.72], [9.46, 6.326, 17.918], [7.692, 9.721, 21.711], [6.439, 9.721, 23.294], [9.102, 4.471, 22.195], [7.734, 7.971, 23.668], [5.031, 4.334, 18.295], [0.043, 7.968, 23.721], [2.42, 6.142, 19.433], [-0.06, 8.245, 17.161], [5.382, 2.33, 11.147], [9.248, 8.332, 15.656], [1.091, 0.863, 19.318], [9.066, 2.749, 18.119], [7.691, 6.221, 21.712], [-0.282, 6.22, 21.9], [5.292, 4.471, 23.719], [5.251, 8.062, 16.431], [1.113, 4.458, 19.495], [3.855, 4.471, 22.19], [5.29, 0.97, 23.721], [2.437, 2.716, 21.707], [2.483, 0.972, 23.67], [6.063, 10.008, 18.842], [7.688, 2.724, 21.71], [1.296, 7.999, 18.975], [4.97, 9.722, 21.902], [3.624, 4.405, 20.052], [4.85, 1.028, 16.243], [5.652, 4.25, 16.474], [3.151, 2.902, 15.43], [7.306, 2.606, 16.394], [1.181, 1.508, 14.086], [-0.424, 3.102, 14.494], [1.42, 1.979, 11.796], [-0.23, -0.259, 14.68], [8.817, 4.26, 16.052], [1.41, 7.531, 15.794], [3.348, 5.789, 12.942], [7.361, 6.535, 15.934], [6.224, 2.354, 18.546], [3.442, 9.36, 15.37], [1.771, 5.653, 17.498]]}, "run_times": ["melt and quench of 2 cells with the learned potential PET-MAD, 64 runs (160 atoms): 1,966 to 6,242 s each on 4 vCPUs (AMD EPYC, Intel Xeon).", "r²SCAN relaxation, 128 runs (160 atoms): 118 to 1,112 s each on 16 vCPUs (AMD EPYC, Intel Xeon).", "HSE06 single point, 4 runs (160 atoms): 519 to 1,405 s each on 16 vCPUs (AMD EPYC, Intel Xeon)."]}